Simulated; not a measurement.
{"formula": "GdYCu2O2S2", "space_group": "P4mm", "property": "magnetic ordering temperature, exchange couplings and magnons", "method": {"name": "r²SCAN fit to collinear orders' energies, with a classical Monte Carlo", "program": "The DFT code and UppASD 6.0.2", "known_error": "Our tests had too few crystals with such spins to give its error."}, "notes": ["The couplings are from the energies of collinear orders, with the relaxed crystal held. 14 runs were made, in cells of up to 32 atoms. The k-meshes have 24 to 40 points.", "The Curie–Weiss temperature is much rougher than an ordering temperature, and can have the wrong sign where couplings compete.", "A coupling's neighbours are the number of such pairs that an atom of its first site has, on average.", "With the same couplings, quantum spins S would have mean-field and Curie–Weiss temperatures (S + 1)/S times as large as these classical ones.", "The model leaves out the spins' dipolar energy, which matters where they order at a few kelvin.", "The remaining notes are on the crystal's structure and ground state.", "The gap in r²SCAN is typically 20 to 30% too narrow, by our tests.", "r²SCAN can choose the wrong magnetic order, or give one to a crystal that really has none."], "caution": "Some of these results are doubtful; see the notes after them.", "values": {"neel_temperature_K": 3.6, "mean_field_temperature_K": 8.6, "curie_weiss_temperature_K": -8.3, "model_keeps_the_order": true, "magnon_bandwidth_meV": 0.64, "fastest_magnon_speed_km_per_s": 0.26, "mean_spins_with_what_they_induce_μB": {"Gd": 7.0}, "chief_couplings": [{"pair": "Gd–Gd", "distance_Å": 3.83, "neighbours": 4, "spins": "opposed", "J_meV": -0.55}, {"pair": "Gd–Gd", "distance_Å": 5.41, "neighbours": 4, "spins": "parallel", "J_meV": 0.0}, {"pair": "Gd–Gd", "distance_Å": 7.65, "neighbours": 4, "spins": "parallel", "J_meV": 0.0}]}, "structure": {"cell": {"a": 3.826, "c": 8.363}, "sites": [["Gd", "1a", 0, 0, 0], ["Y", "1b", 0.5, 0.5, 0.2774], ["Cu", "2c", 0.5, 0, 0.6394], ["O", "2c", 0.5, 0, 0.1428], ["S", "1a", 0, 0, 0.468], ["S", "1b", 0.5, 0.5, 0.8123]], "relaxed_in": "r²SCAN", "starting_structure": "a calculated one from the Open Quantum Materials Database"}, "ground_state": {"method": "r²SCAN", "program": "dft", "energy_above_hull_meV_per_atom": 27, "magnetic_order": "antiferromagnetic"}, "notes_on_the_results": {"notes": ["They are fitted to E = −Σ J e·e over pairs of unit vectors, so a positive J favours parallel spins. There are 4 couplings, out to 8.4 Å, which take in those of longer bonds. Of the couplings, 1 is too small to tell from none, and taken as none. The fit misses the energies by 0.01 meV per spin, where those energies span 2.2 meV per spin.", "All of one atom's couplings add up to: Gd +2.21 meV. In such a sum each counts as positive where it favours this order. In the model, parallel spins lie 2.2 meV per spin above this order, with the structure held.", "In the model this order is stable against every small turn, so no spiral, canting or other order lies lower.", "In one direction its order has next to no stiffness, since its layers or chains are hardly coupled or since couplings cancel, and a lone layer or chain of such spins never quite orders. So the Monte Carlo's figure is only an estimate: the temperature at which the order spreads across the finite sample that was simulated, or across one of its layers. Whether and where the real crystal orders would depend on its anisotropy and on quantum fluctuations, which are left out.", "The magnons are from linear spin-wave theory without anisotropy. The long waves' speed in the slowest direction couldn't be settled."]}, "run_times": {"this_property": ["r²SCAN single point, 14 runs (spin-polarised): from 29 s (16 atoms, 36 k-points) to 92 s (32 atoms, 24 k-points) on 4 vCPUs (Intel Xeon), summing to 11 min.", "UppASD, classical Heisenberg Monte Carlo temperature scan with the model's ground state and spin waves (2 spins and 12 couplings per cell, supercells of some thousands of spins): 24 s on 16 vCPUs (Intel Xeon).", "Together these used 50 vCPU-minutes."]}}